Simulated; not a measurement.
{"property": "capture of carriers at a defect's level", "host": "wurtzite GaN", "formula": "GaN", "space_group": "P6_3mc", "defect": "Be on a site of Ga next to P on a site of N", "symbol": "Be_Ga–P_N", "level": "(+3/+2)", "method": "Every value is calculated by DFT, and not measured, in our plane-wave PAW DFT code. Each is under its method's name: the screened hybrid HSE06; DD-r²SCAN, which is r²SCAN with a share of 1/ε∞ = 0.184 of unscreened exact exchange; the middle-range hybrid HISS; or plain r²SCAN, whose gap is too narrow. The cell has 156 sites, on r²SCAN's lattice, with one mean-value k-point and smooth cutoffs centred on 480 eV (HSE06 and HISS) and 510 eV (DD-r²SCAN and r²SCAN). Each charge's start came from a search of many sites, shapes and spins in r²SCAN and HSE06, on an earlier build. HSE06 relaxed those starts. To find two states that a downhill path joins, one charge's structure is then given the other charge and relaxed. Each method relaxed both states at those spins, and followed each along the line through the minima, with closed shells kept unpolarised. Lower electronic states were searched for at both minima's structures, and not at the other points. The points take a looser SCF tolerance than the default, which moved a test's energy by under 0.2 meV. Where the carrier leaves its orbital on the defect, the difference of the two curves is extended as a straight line. Levels have Kumagai and Oba's correction (Phys. Rev. B 89, 195205), and count from that method's own band edges. The ions beyond the cell are added, as a second vibration that a point charge displaces, to the relaxation energies, Huang–Rhys factors, light, barriers and cross-sections. Cross-sections follow Alkauskas, Yan and Van de Walle (Phys. Rev. B 90, 075202), on each method's anharmonic curves. All take HSE06's electron–phonon coupling with the bands within 26 meV of the edge, uncorrected for the cell's charge, and a point charge's Sommerfeld factor at HSE06's harmonic mean mass. That analysis is by our own code. There is no spin–orbit coupling, dispersion term, vibrational entropy or narrowing of the gap by vibrations.", "lab_check": {"result": "This kind missed most of the marks that were set before it was compared with measurements. Only its levels passed. The figures are HSE06's, mostly for Si, Ge and GaN, and no gate oxide or silicon nitride was checked.", "levels": "Passed in HSE06 and DD-r²SCAN, and missed in the other two. 55 of 57 were found, and missed by 0.13 eV on average (10% of the gap), and by up to 0.67. DD-r²SCAN's missed by 0.13, HISS's by 0.18 and r²SCAN's by 0.28. Differences within a host missed by 0.14 eV, which is 90% of their mean size, though those over 0.2 eV had the right sign in 93% of pairs. The only three in oxides (Ga₂O₃ and ZnO) were all about 0.4 eV too shallow (34 to 71% of their depth). HSE06's gaps of GaN and AlN are 8% too narrow, and the other hybrids' 5 to 16% too wide. Oxides' gaps may be further off.", "relaxation_energies": "Missed. 20 were too large by 0.17 eV on average (53% of the measured mean), as an offset and not a factor, and the other hybrids' were larger still. In GaN about 0.07 eV of that comes from how the measured ones are defined. Changes within a host were good to 28%, and those over 0.1 eV had the right sign in 96% of pairs. Ten phonon energies were 37% too low, largely as they leave out the ions beyond the cell.", "light": "Missed. All 16 energies were too low, by 0.45 eV on average (17%; DD-r²SCAN's missed by 12% and HISS's by 11%) and by up to 1.3 in ZnO, though changes over 0.2 eV within a host all had the right sign. Ten widths in GaN were within 11% on average, but their order was unreliable.", "cross_sections": "Missed badly. 30 of 44 got a value. The 16 that release under three times their relaxation energy were off by a median factor of 10, and by up to 10⁵. The other 14 were off by a median factor of about 6,000, and by up to 10¹⁰ or more, nearly all too low, as were all 7 at attractive centres.", "barriers": "Missed. The cross-sections' own had a value for only 11, which missed by 0.02 eV on average, or as much as their size. Of the 16 classical barriers on the curves, 8 were under 0.1 eV, and the rest were 0.12 to 2.3 eV. So a high barrier or a small cross-section here doesn't show that the real capture is slow."}, "known_error": "A random sample, of 69 levels of 25 defects, was repeated in HSE06 in a cell about twice as large, at one k-point. In gaps over 2 eV the levels moved by 0.3% of the gap on average, the relaxation energies by 1.5% of their mean and the barriers by 5% of theirs. In narrower gaps those were 1.3%, 7% and 27%, the last mostly in a few cases. Cross-sections typically moved under twofold, but at worst by over 10⁵ (in Ge). By the later, fuller set of those repeats, about one in nine distances between the minima, and one in seven Huang–Rhys factors, moved by 10% or more. Searching 26 crossings in all coordinates changed their barriers by about 20% of their mean, and lowered 5 by over 0.1 eV. In a small cell, VASP's HSE06 repeated 172 sums of the two relaxation energies to 0.3% of their mean in the wider gaps, and to 0.5% in the narrower. In one more it ended in another electronic state, and was 55% higher. A barrier that rests on an extended curve is rough. Searching 61 defects again, with three times the random moves, found a lower state at 7 of their 183 stable charges (4%).", "definitions": "Q is the mass-weighted distance along the straight line from the higher charge's minimum (x = 0) to the lower's (x = 1). A charge's relaxation energy is its energy at the other's structure above its own minimum. Its phonon energy is from the cell's curvature along Q about that minimum, and its Huang–Rhys factor counts the phonons in its relaxation. A barrier on the curves is the least classical energy at which the two states meet, with the carrier at its band's edge. Tunnelling or a crossing off the line can make a real activation energy far lower, and a repulsive centre's field adds to it. Marcus's is (released − λ)²/4λ, for the mean relaxation energy λ, where the two are within twofold. A capture is inverted if it releases more than the final charge's relaxation energy. Light's energies are vertical ones, between the level and that band's edge. They're given where they lie in the gap and both charges keep the carrier on the defect, and don't show that it glows. A width is at half height, for a Gaussian. It takes one vibration along the line for all those in the cell, and so is narrower than they would give wherever soft and stiff ones both take part. A cross-section is for direct capture by many phonons alone, into one final structure, and is the coefficient over √(3kT/m), with the density-of-states mass. It leaves out capture through excited or hydrogen-like states, other vibrations, Auger capture and light, so a real one can be far larger. The carrier is taken to be in its band, though many oxides trap holes by themselves. A host's atom between the sites, with an empty site beside it, has sometimes just swung aside by about 1 Å, with its bonds whole. A small v is a vacancy.", "notes_with_values_in_HSE06_unless_they_name_another_method": ["Some of these results are doubtful; see the notes after them."], "band_gap_eV": {"HSE06": 3.21, "DD-r²SCAN": 3.69, "HISS": 4.06, "r²SCAN": 2.36}, "level_above_valence_band_eV": {"HSE06": 1.5, "DD-r²SCAN": 1.71, "HISS": 1.96, "r²SCAN": 0.89}, "distance_between_the_minima_u½Å": {"HSE06": 4.24, "DD-r²SCAN": 4.22, "HISS": 4.0, "r²SCAN": 4.32}, "longest_move_of_an_atom_Å": {"HSE06": 0.35, "DD-r²SCAN": 0.34, "HISS": 0.32, "r²SCAN": 0.36}, "part_of_each_relaxation_energy_from_ions_beyond_the_cell_eV": 0.14, "states": [{"charge": 3, "net_spin_μB": 0, "structure_in_HSE06": "One Be lies 0.84 Å from a 4-fold site of Ga, with 2 N at 1.62 Å, 1 P at 1.98 Å and 1 Ga at 2.56 Å. One P lies between the sites, with 2 N at 1.74 to 1.77 Å, 1 Be at 1.98 Å and 3 Ga at 2.61 to 2.70 Å. A 4-fold site of N is empty, 2.45 Å from the Be and 1.45 Å from the P. Those two atoms are 1.98 Å apart. Of the host's other atoms, these have drawn apart: Ga–N from 1.95 to 3.11 Å.", "relaxation_energy_eV": {"HSE06": 0.9, "DD-r²SCAN": 0.94, "HISS": 0.98, "r²SCAN": 0.85}, "phonon_energy_meV": {"HSE06": 18, "DD-r²SCAN": 19, "HISS": 20, "r²SCAN": 18}, "Huang_Rhys_factor": {"HSE06": 43.0, "DD-r²SCAN": 43.0, "HISS": 43.0, "r²SCAN": 42.0}}, {"charge": 2, "net_spin_μB": 1, "structure_in_HSE06": "One Be lies 0.85 Å from a 4-fold site of Ga, with 2 N at 1.62 Å, 1 P at 1.96 Å and 1 Ga at 2.55 Å. One P lies between the sites, with 2 N at 1.74 to 1.77 Å, 1 Be at 1.96 Å and 3 Ga at 2.58 to 2.61 Å. A 4-fold site of N is empty, 2.44 Å from the Be and 1.54 Å from the P. Those two atoms are 1.96 Å apart. Of the host's other atoms, these have drawn apart: Ga–N from 1.95 to 3.11 Å.", "relaxation_energy_eV": {"HSE06": 0.94, "DD-r²SCAN": 0.98, "HISS": 1.02, "r²SCAN": 0.89}, "phonon_energy_meV": {"HSE06": 21, "DD-r²SCAN": 21, "HISS": 23, "r²SCAN": 20}, "Huang_Rhys_factor": {"HSE06": 41.0, "DD-r²SCAN": 41.0, "HISS": 40.0, "r²SCAN": 40.0}}], "electron_capture": {"reaction": "Be_Ga–P_N(+3) + e⁻ → Be_Ga–P_N(+2)", "centre": "attractive", "energy_released_eV": {"HSE06": 1.72, "DD-r²SCAN": 1.98, "HISS": 2.09, "r²SCAN": 1.48}, "barrier_rests_on_an_extended_curve_in": "HSE06, DD-r²SCAN, HISS and r²SCAN", "Marcus's_barrier_eV": {"HSE06": 0.17, "DD-r²SCAN": 0.28, "HISS": 0.3, "r²SCAN": 0.1}, "emitted_light_eV": {"HSE06": 0.77, "DD-r²SCAN": 1.0, "HISS": 1.08, "r²SCAN": 0.58}, "its_width_at_0_K_eV": {"HSE06": 0.38, "DD-r²SCAN": 0.39, "HISS": 0.41, "r²SCAN": 0.37}, "absorbed_light_that_frees_the_carrier_eV": {"HSE06": 2.62, "DD-r²SCAN": 2.92, "HISS": 3.08, "r²SCAN": 2.33}, "doubts_on_the_cross_section": "An attractive centre often captures much faster through its hydrogen-like states.", "direct_multiphonon_cross_section_at_300_K_cm²": {"HSE06": 5.2e-15, "DD-r²SCAN": 3.4e-16, "HISS": 7.1e-17, "r²SCAN": 3.3e-14}, "its_range_among_the_hybrids_in_decades": 1.9, "in_HSE06": {"coupling_eV_per_u½Å": 0.033, "coupling_taken_at": "Be_Ga–P_N(+2)", "Sommerfeld_factor_at_300_K": 22.0, "coefficient_at_300_K_cm³_per_s": 1.4e-07, "cross_section_cm²": {"150 K": 1.8e-15, "450 K": 1.1e-14}, "its_activation_energy_near_300_K_eV": 0.05}}, "hole_capture": {"reaction": "Be_Ga–P_N(+2) + h⁺ → Be_Ga–P_N(+3)", "centre": "repulsive", "energy_released_eV": {"HSE06": 1.5, "DD-r²SCAN": 1.71, "HISS": 1.96, "r²SCAN": 0.89}, "barrier_on_the_curves_eV": {"r²SCAN": 0.0}, "Marcus's_barrier_eV": {"HSE06": 0.09, "DD-r²SCAN": 0.15, "HISS": 0.23, "r²SCAN": 0.0}, "emitted_light_eV": {"HSE06": 0.59, "DD-r²SCAN": 0.77, "HISS": 0.98}, "its_width_at_0_K_eV": {"HSE06": 0.38, "DD-r²SCAN": 0.39, "HISS": 0.41}, "absorbed_light_that_frees_the_carrier_eV": {"HSE06": 2.44, "DD-r²SCAN": 2.69, "HISS": 2.98, "r²SCAN": 1.78}, "doubts_on_the_cross_section": "A point charge overstates the repulsion of so heavy or weakly screened a carrier.", "direct_multiphonon_cross_section_at_300_K_cm²": {"HSE06": 8.2e-21, "DD-r²SCAN": 1.1e-21, "HISS": 8.9e-23, "r²SCAN": 2e-19}, "its_range_among_the_hybrids_in_decades": 2.0, "in_HSE06": {"coupling_eV_per_u½Å": 0.0067, "coupling_taken_at": "Be_Ga–P_N(+3)", "Sommerfeld_factor_at_300_K": 7.2e-05, "coefficient_at_300_K_cm³_per_s": 8.2e-14, "cross_section_cm²": {"150 K": 1.6e-22, "450 K": 6.3e-20}, "its_activation_energy_near_300_K_eV": 0.14}}, "agreement_between_methods": {"the_level_lies": {"in the gap's lower half": "HSE06, DD-r²SCAN, HISS and r²SCAN"}, "the_lower_barrier_on_the_curves_is": {"neither, within 0.05 eV or both too high": "HSE06", "the hole's": "DD-r²SCAN, HISS and r²SCAN"}, "the_electron's_capture_is": {"inverted": "HSE06, DD-r²SCAN, HISS and r²SCAN"}, "the_hole's_capture_is": {"inverted": "HSE06, DD-r²SCAN, HISS and r²SCAN"}, "range_of_λ_among_the_hybrids_as_percent_of_its_mean": 8}, "atoms_in_HSE06": {"orbital_that_takes_the_carrier": "By Löwdin's projections at x = 0.5 and one k-point, which can make like atoms differ, it has 31% on Ga2 (mostly p), 12% on P1 (mostly p), 8% on Ga3 (mostly p) and 6% on N3 (mostly p), and 5% on the half of the atoms that is furthest from the defect.", "bonds_and_near_distances_that_change_most_Å_from_+3_to_+2": ["Ga3–P1 2.703 → 2.589", "Ga2–N6 1.868 → 1.940", "Ga2–N7 1.867 → 1.931", "Ga2–N5 1.870 → 1.931", "Ga5–N8 2.081 → 2.021", "N3–Ga4 2.079 → 2.022"], "columns": "atom | place at x = 0, in Å from the defect's middle | move to x = 1, in Å | moments at x = 0 and 1, in μB | Bader charges likewise", "nearest_atoms": ["Be1 | -1.15 -0.07 0.81 | 0.02 -0.02 0.02 | 0.00 0.02 | 1.68 1.67", "P1 | 0.15 0.61 -0.52 | -0.04 0.09 0.05 | 0.00 0.15 | 0.70 0.64", "N1 | -2.35 -0.63 -0.11 | 0.01 -0.01 0.01 | 0.00 0.00 | -1.88 -1.88", "N2 | -0.72 0.30 2.33 | -0.01 -0.01 0.02 | 0.00 0.00 | -1.88 -1.89", "N3 | -0.40 2.25 -0.35 | -0.05 0.09 -0.02 | 0.00 0.06 | -1.82 -1.83", "N4 | -0.44 0.36 -2.17 | 0.00 0.02 0.04 | 0.00 0.01 | -1.81 -1.82", "Ga1 | 2.62 0.54 0.31 | -0.05 -0.04 -0.02 | 0.00 0.05 | 1.53 1.50", "Ga2 | 0.97 -2.73 0.47 | 0.01 0.28 -0.14 | 0.00 0.26 | 1.60 1.29", "Ga3 | 1.11 -0.56 -2.76 | 0.05 -0.08 0.33 | 0.00 0.10 | 1.63 1.51", "N5 | 2.58 -3.29 -0.30 | 0.01 -0.02 0.00 | 0.00 0.05 | -1.66 -1.67", "N6 | 0.98 -2.39 2.31 | 0.00 0.01 -0.04 | 0.00 0.04 | -1.66 -1.67", "N7 | -0.63 -3.31 -0.28 | 0.01 -0.01 0.00 | 0.00 0.05 | -1.66 -1.67", "Ga4 | -2.17 3.08 0.36 | -0.01 0.02 -0.01 | 0.00 0.01 | 1.70 1.70", "N8 | 1.03 -0.54 -5.39 | 0.00 -0.01 -0.07 | 0.00 0.00 | -1.69 -1.68", "Ga5 | 1.04 -0.56 -7.47 | 0.00 0.00 -0.01 | 0.00 0.00 | 1.68 1.68"]}, "curves_in_HSE06": {"columns": "x | Q in u½Å | the cell's energy in eV above its own minimum, of Be_Ga–P_N(+3) | of Be_Ga–P_N(+2). Brackets mark a point that the curve leaves out, as one charge's electrons are changing their state there or before it, and a dash one that wasn't obtained.", "points": ["-1.82 | -7.71 | 2.670 | –", "-1.38 | -5.84 | 1.431 | –", "-0.91 | -3.86 | 0.604 | (2.017)", "-0.43 | -1.83 | 0.136 | (1.460)", "0.00 | 0.00 | 0.000 | 0.801", "0.25 | 1.06 | 0.046 | 0.470", "0.50 | 2.12 | 0.187 | 0.216", "0.75 | 3.18 | 0.425 | 0.056", "1.00 | 4.24 | 0.759 | 0.000", "1.40 | 5.93 | 1.478 | 0.148", "1.80 | 7.64 | 2.373 | 0.595", "2.24 | 9.49 | (3.504) | 1.403", "2.68 | 11.34 | – | 2.737"]}, "host_crystal": {"primitive_cell_Å": ["3.1839 0.0000 0.0000", "-1.5920 2.7574 0.0000", "0.0000 0.0000 5.1846"], "supercell_matrix": [[3, -1, 1], [-2, -3, 2], [1, -2, -2]], "nearest_image_Å": 12.6, "means_over_directions_in_r²SCAN": {"optical_permittivity": 5.43, "static_permittivity": 9.95, "mean_longitudinal_optical_phonon_meV": 91}, "masses_of_one_band_and_valley_in_HSE06": {"electron": {"density_of_states": 0.2, "harmonic_mean": 0.2}, "hole": {"density_of_states": 1.4, "harmonic_mean": 0.51}}}, "notes_on_the_results": {"notes_with_values_in_HSE06_unless_they_name_another_method": ["In Be_Ga–P_N(+3), P has left its site.", "Be_Ga–P_N(+3) is never the lowest charge (a negative U), by at least 0.04 eV: +5 and +1 are equal at 0.40 eV from the valence band's edge.", "The search for starts, in HSE06 or r²SCAN, met a state well under its own lowest Be_Ga–P_N(+3), at this charge or another, in which the host had rearranged further or another defect had formed. That state wasn't taken as a start.", "This Be_Ga–P_N(+2) lies 1.01 eV above the lowest that was found at that charge, and so is metastable. The level between the two charges' lowest states is at 0.49 eV from the valence band's edge.", "In Be_Ga–P_N(+2), P has left its site.", "Be_Ga–P_N(+2) is never the lowest charge (a negative U), by at least 0.12 eV: +5 and +1 are equal at 0.40 eV from the valence band's edge."]}, "run_times": ["HSE06 relaxation and search for lower electronic states in our DFT code, 4 runs (156 atoms): 19 to 32 s each on one H100.", "HSE06 in our DFT code: both charges' relaxations, the points of both curves, and the searches for lower electronic states (156 atoms): 169 s on one H100.", "HSE06 relaxation of the perfect supercell, and band edges in the primitive cell, in our DFT code (156 atoms): 19 s on one H200.", "HSE06 electron–phonon couplings with the band edges in our DFT code (156 atoms): 123 s on one H100.", "DD-r²SCAN in our DFT code: both charges' relaxations, the points of both curves, and the searches for lower electronic states (156 atoms): 206 s on one H100.", "DD-r²SCAN relaxation of the perfect supercell, and band edges in the primitive cell, in our DFT code (156 atoms): 17 s on one H200.", "HISS in our DFT code: both charges' relaxations, the points of both curves, and the searches for lower electronic states (156 atoms): 231 s on one H100.", "HISS relaxation of the perfect supercell, and band edges in the primitive cell, in our DFT code (156 atoms): 28 s on one H200.", "r²SCAN in our DFT code: both charges' relaxations, the points of both curves, and the searches for lower electronic states (156 atoms): 773 s on 32 vCPUs (AMD EPYC 9755).", "r²SCAN relaxation of the perfect supercell, and band edges in the primitive cell, in our DFT code (156 atoms): 12 s on one H200."]}